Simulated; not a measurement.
{"formula": "Bi2NpO6", "space_group": "Pnnm", "property": "refractive index and optical absorption", "method": {"name": "r²SCAN by independent particles, moved to HSE06's gap, without excitons, local fields, phonons or spin–orbit coupling", "program": "dft", "known_error": "We have no test on magnets, and in our tests on 54 other crystals with direct gaps over 1.2 eV, it missed the refractive index measured below the gap by 3% on average."}, "notes": ["In a magnet one shift for all transitions is crude, and those within an ion's own shell, which colour many such crystals, are missing. With Bi and Np, spin–orbit coupling could lower the edge by anything from almost nothing to about 1.2 eV, and no value from this spectrum is corrected for that. If p, d or f levels of Bi and Np form a band edge, spin–orbit coupling mixes them, which can brighten a weak or forbidden transition, though not one that parity forbids, and can shrink the spread between polarisations. r²SCAN misplaces the f levels of Np, so the transitions from or to them are unreliable.", "Spin–orbit coupling, which is left out, splits a partly filled f shell, and may change the gap and this spectrum markedly.", "The onsets share the error of HSE06's gap. We have no test on such magnets, and in our tests on four magnetic dioxides of actinides HSE06 missed the measured gap by 0.3 eV on average.", "Coordinates of k are in the reciprocal axes of the conventional cell.", "The remaining notes are on the crystal's structure and ground state.", "A partly filled 5f shell has several states in r²SCAN, and a calculation can end in one that is up to 0.1 eV per atom above the lowest, with another gap and another ranking of the magnetic orders.", "The ground state's moments on neptunium are the spins alone, without the orbital moments that spin–orbit coupling brings. The real moments on neptunium, and their order, may be quite different, or they may vanish.", "r²SCAN puts the filled 5f levels of neptunium too high and the empty ones too low, so the real gap may be much wider than r²SCAN's, as it was by 1.5 to 2 eV in our tests of three dioxides.", "With spin–orbit coupling a gap in r²SCAN is usually too narrow, so it needn't be nearer the real one than the gap without.", "r²SCAN can choose the wrong magnetic order, or give one to a crystal that really has none."], "caution": "Some of these results are doubtful; see the notes after them.", "values": {"refractive_index_at_long_wavelengths": 2.19, "electronic_permittivity": 4.79, "refractive_index_at_589_nm": 2.27, "refractive_index_at_589_nm_by_polarisation": {"along a": 2.2, "along b": 2.36, "along c": 2.26}, "birefringence_at_long_wavelengths": 0.158, "birefringence_at_589_nm": 0.163, "abbe_number": 18, "onset_of_direct_absorption_at_1_per_μm_eV": 3.53, "onset_above_band_gap_eV": 0.61, "onset_of_direct_absorption_at_10_per_μm_eV": 3.69, "direct_absorption_at_589_nm_per_μm": 0, "efficiency_of_an_ideal_solar_cell_0.5_μm_thick_by_direct_absorption_percent": 1.7}, "structure": {"cell": {"a": 4.968, "b": 6.054, "c": 10.138}, "sites": [["Bi", "4e", 0, 0, 0.2023], ["Np", "2c", 0, 0.5, 0], ["O", "4g", 0.211, 0.2475, 0], ["O", "8h", 0.23, 0.6586, 0.1607]], "relaxed_in": "r²SCAN", "starting_structure": "a calculated one from the Open Quantum Materials Database"}, "ground_state": {"method": "r²SCAN", "program": "dft", "energy_above_hull_meV_per_atom": 69, "magnetic_order": "ferromagnetic", "kind_of_order_is_decided_in_this_method": false}, "notes_on_the_results": {"notes": ["Every transition is moved up by 1.25 eV, which makes the least direct gap 3.05 eV, as in HSE06. The band gap in HSE06 is 2.92 eV, and without a phonon or the flip of a spin nothing is absorbed between the two.", "The transition across r²SCAN's least direct gap, at the zone-boundary point k = (0.5, 0, 0.5), is forbidden or nearly so: its Kane energy 2|p|²/m is under 0.01 eV. The first transition at that point whose mean Kane energy is 1 eV or more lies 2.05 eV higher.", "Direct absorption that is under 1 per μm, but can still matter in a thick piece, begins at the least direct gap of 3.05 eV.", "Some polarisation reaches 1 per μm at 3.16 eV, but from 3.18 to 3.47 eV none does, and only at 3.66 eV do they all. By axis, it is first reached at 3.58 eV along a, 3.66 eV along b and 3.16 eV along c. In between, the strongest absorption falls back to 0.37 per μm, at 3.40 eV.", "Up to 10 eV, the mean ε₂, smoothed by 0.1 eV, has peaks of 3.2 at 5.2 eV, 5.4 at 6.1 eV and 6.6 at 6.9 eV.", "Sunlight (AM1.5G) offers 2.3 mA/cm² above the band gap of 2.92 eV, of which a film 500 nm thick on a mirror, with no reflection at its front, absorbs 0.7 by direct transitions. With only the radiative loss of a perfect absorber with that gap, a film's efficiency would be 1.7%.", "A weaker band lies below the main absorption, and the onset at 1 per μm may be either's.", "The remaining notes are on the crystal's structure and ground state.", "The crystal lies 69 meV per atom above another structure of this formula, one built by analogy with a form of Bi₂MoO₆, in space group Pca2_1.", "The magnetic order is undecided, since the lowest states are too close to rank with confidence.", "The gap depends on the order: in r²SCAN and on the same k-points, another state, with opposed spins and no net moment, has a gap that is 0.09 eV wider."]}, "run_times": {"this_property": ["HSE06 single point with band energies, 2 runs (18 atoms, 30 k-points, bands at 6 k-points, spin-polarised): 2.6 to 3.0 min each on 16 vCPUs (AMD EPYC).", "PBEsol+U single point, 2 runs (18 atoms, 8 k-points, spin-polarised): 11 to 20 s each on 4 vCPUs (Intel Xeon).", "PBEsol+U search for the lowest filling of the orbitals (18 atoms, 8 k-points, spin-polarised, light settings): 7 s on 4 vCPUs (AMD EPYC 9R45).", "r²SCAN single point with independent-particle optics, 2 runs (18 atoms, 120 k-points, spin-polarised): 24 s (1 k-point for the optics, 52 empty bands) and 5.5 min (86 empty bands, k·p interpolation between the k-points) on 16 vCPUs (AMD EPYC).", "Together these used 3.1 vCPU-hours."]}}